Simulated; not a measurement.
{"formula": "BaCd2Sb2", "space_group": "P-3m1", "property": "refractive index and optical absorption", "method": {"name": "r²SCAN with spin–orbit coupling, by independent particles, with the shift that would give HSE06's gap without the coupling, and without excitons, local fields or phonons", "program": "dft"}, "notes": ["Optical spectrum by independent particles, in the DFT code with r²SCAN and spin–orbit coupling, on the structure that r²SCAN+rVV10 relaxed, without excitons, local fields or phonons. Each transition is smeared by 0.1 eV, which limits how well an onset is placed.", "The remaining notes are on the crystal's structure and ground state.", "With spin–orbit coupling a gap in r²SCAN+rVV10 is usually too narrow, so it needn't be nearer the real one than the gap without."], "caution": "Some of these results are doubtful; see the notes after them.", "values": {"refractive_index_at_589_nm": null, "onset_of_direct_absorption_at_1_per_μm_eV": null}, "structure": {"cell": {"a": 4.789, "c": 8.084}, "sites": [["Ba", "1a", 0, 0, 0], ["Cd", "2d", "1/3", "2/3", 0.3688], ["Sb", "2d", "1/3", "2/3", 0.7369]], "relaxed_in": "r²SCAN+rVV10", "starting_structure": "a calculated one from the Materials Project"}, "ground_state": {"method": "r²SCAN+rVV10", "program": "dft", "energy_above_hull_meV_per_atom": 0, "magnetic_order": "none"}, "notes_on_the_results": {"notes": ["Since the unshifted direct gap with the coupling is so narrow, none of the figures in these notes is given as a value.", "Every transition is moved up by 0.24 eV, which without the coupling would make the least direct gap 0.55 eV, as in HSE06. The coupling narrows r²SCAN's least direct gap by 0.18 eV, to 0.12 eV, which the shift makes 0.37 eV. It narrows r²SCAN's band gap by 0.21 eV, and the same change turns the 0.53 eV in HSE06 into 0.32 eV.", "Averaged over polarisations, absorption reaches 1 per μm (10⁴ cm⁻¹) at 0.41 eV, which is 0.09 eV above the band gap of 0.32 eV, and 10 per μm at 1.77 eV. At 589 nm (2.10 eV) it is 26 per μm.", "Some polarisation reaches 1 per μm at 0.37 eV, and at 1.28 eV all of them do, a spread of 0.91 eV. By axis, it is first reached at 0.37 eV across c and 1.28 eV along c.", "Up to 7 eV, the mean ε₂, smoothed by 0.1 eV, has peaks of 2.1 at 0.6 eV and 18 at 3.2 eV.", "With the ions held, the mean permittivity is 13.97 in the static limit, for a long-wave index of 3.74 and a birefringence of 0.412. At 589 nm the mean refractive index is 4.49 (4.47 across c and 4.53 along c), with a birefringence of 0.069. That photon's energy lies above the direct gap, so the index there is the real part of a complex one, and can change fast with the wavelength. The mean index doesn't rise from 656 nm to 486, where it is 4.37 and 4.00, so it has no Abbe number.", "Sunlight (AM1.5G) offers 68.6 mA/cm² above the band gap of 0.32 eV, of which a film 500 nm thick on a mirror, with no reflection at its front, absorbs 62.9. With only the radiative loss of a perfect absorber with that gap, the film's efficiency would be 5.4%.", "Without the coupling, by the same functional and shift, absorption would reach 1 per μm at 0.69 eV, which is 0.16 eV above its band gap of 0.53 eV; the spread between polarisations would be 0.71 eV; at 589 nm the absorption would be 16 per μm and the index 4.67; the film's efficiency would be 14.1%.", "The shift exceeds the unshifted direct gap with the coupling, so the strength of the absorption near the edge is uncertain. With the coupling the unshifted direct gap is under 0.15 eV. In this sum one k-point at so narrow a gap stands for its whole cell of the mesh, or is missed, so the absorption near the edge and the permittivity can be out several times over.", "The remaining notes are on the crystal's structure and ground state.", "Learned potentials relaxed some other structures of this formula and put them higher, and DFT didn't calculate them, so one may still be lower.", "In r²SCAN+rVV10, a gap as narrow as this crystal's is often half the real one, or less."], "on_the_method": {"known_error": "Our tests don't cover a spectrum that fails its checks."}}, "run_times": {"this_property": ["r²SCAN single point, 2 runs (5 atoms): 6 s (75 k-points) and 8 s (288 k-points) on 4 vCPUs (AMD EPYC).", "r²SCAN single point with band energies, 3 runs (5 atoms, 196 k-points): from 7 s (bands at 13 k-points) to 12 s (bands at 125 k-points) on 4 vCPUs (AMD EPYC), summing to 27 s.", "HSE06 single point with band energies, 2 runs (5 atoms, 144 k-points): 20 s (bands at 1 k-point) and 27 s (bands at 4 k-points) on 16 vCPUs (AMD EPYC).", "r²SCAN+SOC single point with band energies (5 atoms, 144 k-points, with a search for the band edges over many further k-points): 8 s on 16 vCPUs (AMD EPYC).", "r²SCAN+SOC ground state and band symmetries (5 atoms, 144 k-points): 17 s on 16 vCPUs (AMD EPYC).", "r²SCAN+SOC single point with independent-particle optics (5 atoms, 196 k-points, 12,544-point k-mesh for the optics, 148 bands): 7.0 min on 16 vCPUs (AMD EPYC).", "r²SCAN single point with independent-particle optics (5 atoms, 196 k-points, 12,544-point k-mesh for the optics, 74 bands): 55 s on 16 vCPUs (AMD EPYC).", "r²SCAN single point with independent-particle optics (5 atoms, 243 k-points, 74 bands, k·p interpolation between the k-points): 41 s on 4 vCPUs (AMD EPYC).", "Together these used 2.5 vCPU-hours."]}}